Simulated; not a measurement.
{"formula": "InCl2", "space_group": "Pnna", "property": "electric field gradients and quadrupole couplings", "method": {"name": "r²SCAN+rVV10", "program": "dft", "known_error": "In our tests on 74 crystals, 83 quadrupole couplings of various elements lay typically 10% from the measured ones, and within 25% four times in five, though small ones can be far off."}, "notes": ["The gradients are for atoms at rest. Vzz is the tensor's principal value of largest size. A coupling is the size of eQVzz/h, for the isotope's tabulated quadrupole moment Q (Stone, IAEA, INDC(NDS)-0833, 2021). A site's number counts its element's sites in the structure's order.", "Spin–orbit coupling is left out, which can move the gradients at and beside In. In our tests it moved some heavy elements' by next to nothing, and Bi's in Bi₂Se₃ by over half.", "The remaining notes are on the crystal's structure and ground state.", "The gap of a halide in r²SCAN+rVV10 is typically 25 to 35% too narrow, by our tests."], "values": {"sites": {"In1": {"Vzz_1e21_V_per_m2": -3.88, "asymmetry": 0.35, "isotope": "115In", "quadrupole_coupling_size_MHz": 72.4, "highest_NQR_line_MHz": 12.0}, "In2": {"Vzz_1e21_V_per_m2": -1.3, "asymmetry": 0.35, "isotope": "115In", "quadrupole_coupling_size_MHz": 24.2, "highest_NQR_line_MHz": 4.0}, "Cl1": {"Vzz_1e21_V_per_m2": 16.2, "asymmetry": 0.07, "Vzz_axis": "towards a neighbouring In", "isotope": "35Cl", "quadrupole_coupling_size_MHz": 32.0, "highest_NQR_line_MHz": 16.0}, "Cl2": {"Vzz_1e21_V_per_m2": 15.1, "asymmetry": 0.24, "Vzz_axis": "towards a neighbouring In", "isotope": "35Cl", "quadrupole_coupling_size_MHz": 29.8, "highest_NQR_line_MHz": 15.0}}}, "structure": {"cell": {"a": 7.658, "b": 9.663, "c": 9.77}, "sites": [["In", "4c", 0.25, 0, 0.1863], ["In", "4d", 0.6879, 0.25, 0.25], ["Cl", "8e", 0.002, 0.0525, 0.323], ["Cl", "8e", 0.1525, 0.688, 0.4517]], "relaxed_in": "r²SCAN+rVV10", "starting_structure": "a calculated one from the Materials Project"}, "ground_state": {"method": "r²SCAN+rVV10", "program": "dft", "energy_above_hull_meV_per_atom": 54, "magnetic_order": "none"}, "notes_on_the_results": {"notes": ["By Löwdin's projections, Cl1's p orbital along the axis of Vzz holds 1.63 electrons, and the two across it 1.89 each on average; Cl2's p orbital along the axis of Vzz holds 1.64 electrons, and the two across it 1.89 each on average. These counts move charge from anions to cations, so they compare only between sites with like neighbours, and to about 0.03 electron. In our tests such counts followed large changes of a gradient, but not always those of about 10%.", "The remaining notes are on the crystal's structure and ground state.", "Another structure of this formula, one built by analogy with a form of TlCl₂, in space group I4_1/a, lies 9 meV per atom below the crystal."]}, "run_times": {"this_property": ["r²SCAN+rVV10 single point with electric field gradients (24 atoms, 54 k-points): 16 s on 16 vCPUs (Intel Xeon).", "r²SCAN+rVV10 single point (24 atoms, 54 k-points): 23 s on 16 vCPUs (Intel Xeon).", "Together these used 10 vCPU-minutes."]}}